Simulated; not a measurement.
{"formula": "Ti(N3)Cl3", "space_group": "P-1", "property": "spin–orbit splittings at the band edges", "method": {"name": "r²SCAN with spin–orbit coupling", "program": "dft", "known_error": "In our tests on 11 semiconductors with no atom heavier than tellurium, r²SCAN's split-off energies were typically 5% under the measured ones (in Carrier and Wei, arXiv:cond-mat/0403409), while its gaps are usually too narrow, and its spin splittings have had only one test against measurement (Sakano et al., arXiv:1205.3005)."}, "notes": ["The bands, and so the gap, were made self-consistent with spin–orbit coupling, with no atom moved.", "The crystal has an inversion, which with time reversal keeps every level twofold, so no band's spins are split.", "Coordinates of k are in the reciprocal axes of the conventional cell.", "The remaining notes are on the crystal's structure and ground state.", "r²SCAN makes azides too stable beside N₂. So an azide can seem stable though the real one would release energy by giving off N₂.", "The gap in r²SCAN+rVV10 is typically 20 to 30% too narrow, by our tests."], "structure": {"cell": {"a": 5.783, "b": 6.569, "c": 7.461, "alpha": 87.66, "beta": 82.78, "gamma": 79.11}, "sites": [["Ti", "2i", 0.2184, 0.4309, 0.1362], ["N", "2i", 0.1102, 0.3852, 0.8783], ["N", "2i", 0.2136, 0.2529, 0.7697], ["N", "2i", 0.3107, 0.1323, 0.6702], ["Cl", "2i", 0.1189, 0.1445, 0.2554], ["Cl", "2i", 0.2617, 0.583, 0.3857], ["Cl", "2i", 0.3922, 0.7351, 0.9621]], "relaxed_in": "r²SCAN+rVV10", "starting_structure": "a measured one from the Crystallography Open Database"}, "values": {"r²SCAN_gap_without_the_coupling_eV": 2.57, "r²SCAN_gap_with_the_coupling_eV": 2.57, "valence_top_at": "near k = (0.04, 0.29, 0.5)", "conduction_bottom_at": "Γ", "valence_spin_splitting_meV": 0, "valence_spin_splitting_coefficient_α_eV_Å": 0, "conduction_spin_splitting_meV": 0, "conduction_spin_splitting_coefficient_α_eV_Å": 0}, "ground_state": {"method": "r²SCAN+rVV10", "program": "dft", "energy_above_hull_meV_per_atom": 268, "magnetic_order": "none"}, "notes_on_the_results": {"notes": ["Without the coupling, neither edge is a threefold level that lies clear of the other bands, so no split-off energy is given."]}, "run_times": {"this_property": ["r²SCAN single point (14 atoms, 40 k-points): 8 s on 4 vCPUs (AMD EPYC).", "r²SCAN single point (14 atoms, 160 k-points): 12 s on 16 vCPUs (AMD EPYC).", "r²SCAN single point with band energies, 2 runs (14 atoms, 40 k-points): 7 s (bands at 60 k-points) and 12 s (bands at 155 k-points) on 16 vCPUs (AMD EPYC).", "r²SCAN single point with band energies (14 atoms, 40 k-points, bands at 15 k-points): 13 s on 4 vCPUs (AMD EPYC).", "r²SCAN+SOC single point with band energies (14 atoms, 40 k-points, with a search for the band edges over many further k-points): 12 s on 16 vCPUs (AMD EPYC).", "Together these used 13 vCPU-minutes."]}}